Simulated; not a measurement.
{"formula": "MnCr2HfS6", "space_group": "R3", "property": "band gap and magnetic moments under pressure", "method": {"name": "r²SCAN, from cells of slightly less and more volume with the shape and atoms relaxed, at 0 K", "program": "dft", "known_error": "In our tests of r²SCAN on nine mostly stiff crystals without moments, the gap's dE/d ln V was on average 1.0 eV from the measured one and its dE/dP 7 meV per GPa, though a soft crystal's error per GPa can be many times that, and those tests say nothing of a magnet's slopes."}, "notes": ["The slopes leave out spin–orbit coupling, which can change them.", "The remaining notes are on the crystal's structure and ground state.", "r²SCAN can choose the wrong magnetic order, or give one to a crystal that really has none."], "caution": "Some of these results are doubtful; see the notes after them.", "structure": {"cell": {"a": 6.177, "c": 16.871}, "sites": [["Mn", "3a", 0, 0, 0], ["Cr", "3a", 0, 0, 0.1916], ["Cr", "3a", 0, 0, 0.6919], ["Hf", "3a", 0, 0, 0.5035], ["S", "9b", 0.0302, 0.6866, 0.2678], ["S", "9b", 0.0301, 0.3469, 0.7668]], "relaxed_in": "r²SCAN", "starting_structure": "a calculated one from the Alexandria database"}, "values": {"gap_slope_with_pressure_meV_per_GPa": 1.2, "gap_slope_with_log_volume_eV": -0.11, "least_direct_gap_slope_with_log_volume_eV": -0.63, "log_moment_slope_with_log_volume": 0.5, "hydrostatic_bulk_modulus_GPa": 87.8}, "ground_state": {"method": "r²SCAN", "program": "dft", "energy_above_hull_meV_per_atom": 101, "band_gap_eV": 0.57, "band_gap_with_spin_orbit_eV": 0.57, "magnetic_order": "ferrimagnetic"}, "notes_on_the_results": {"notes": ["With 2% less and more volume (steps of 0.02 in ln V), and the shape and atoms relaxed, in the same magnetic order, the pressure changes by +1.82 and −1.69 GPa, which is a bulk modulus of 87.8 GPa. Each 1% of volume changes a by 0.34% and c by 0.31%.", "The r²SCAN gap changes by +2 meV when squeezed and by −3 meV when stretched, so dE/d ln V is −0.11 eV and dE/dP is 1.2 meV per GPa.", "The least direct gap changes by +11 meV when squeezed and by −14 meV when stretched, so its dE/d ln V is −0.63 eV and its dE/dP is 7.1 meV per GPa.", "The integral of the spin density's size, which is 1.13 μB per atom, changes by −1.02% when squeezed and by +1.00% when stretched, so d ln m/d ln V is 0.50. The net moment doesn't change.", "A slope of under 1 eV in the volume is within the method's error, so even its sign is unsure.", "The remaining notes are on the crystal's structure and ground state.", "Without a U, the gap in r²SCAN of a compound with moments on an open d shell can be several times too narrow."]}, "run_times": {"this_property": ["r²SCAN relaxation in a fixed cell, 5 runs (10 atoms, 6×6×6 k-mesh, spin-polarised): from 16 s (1 step) to 38 s (5 steps) on 16 vCPUs (AMD EPYC), summing to 2.0 min.", "r²SCAN single point with band energies, 3 runs (10 atoms, 6×6×6 k-mesh, bands at 36 k-points, spin-polarised): 11 to 20 s each on 16 vCPUs (AMD EPYC), summing to 47 s.", "Together these used 44 vCPU-minutes."]}}